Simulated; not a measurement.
{"material": "amorphous SiO₂/largely crystalline HfO₂ with an oxide layer of 75% Be and 25% Ce", "family": "dipole layers between amorphous silica and largely crystalline hafnia", "design": {"dopant": "Be", "codopant": "Ce", "share": 25}, "added_cations_1e14_per_cm2": {"Be": 5.44, "Ce": 1.81}, "method": "Learned potentials made this structure. NEP89 quenched the two films, and PET-MAD relaxed them, and then, with every mass set to 25 u, melted the middle of the stack at 5000 K, held it at 3200 K for 4.5 ps, cooled it to 1400 K in 9 ps and then to 100 K, and relaxed it. r²SCAN at 500 eV (PAW, Γ point, dipole correction) then relaxed it for up to 12 steps, towards 0.12 eV/Å. Atoms tagged 0 stayed where the potentials put them, and those tagged 2 moved as one body. The undoped stacks' and crystalline oxides' values were calculated beforehand in the DFT code, with the same PAW files. A threshold shift is the vacuum step of a blank, which is the same stack with a layer of HfO₂, less this stack's.", "check_against_measurements": "This method missed its check: for six elements, differences between mean shifts were 0.32 V off, where 0.25 was allowed and predicting no change gives 0.44. That supports a large change's direction, and not its size. The other quantities are unchecked. No measured shift was compared for Be. No measured shift was compared for Ce.", "limits": "There is no silicon channel, gate metal or fixed charge, and the layer was put at the interface by hand. The potentials have no explicit long-range electrostatics. PET-MAD's energies favour large dipoles more than r²SCAN's do, so it probably exaggerates differences between layers. The slab's free faces can set its gap. The melt's height is fixed by an assumed volume for each oxide, which the added thickness mostly repeats.", "note": "This is one small glass. Its step scatters from glass to glass by 0.6 to 1.2 V, depending on the layer, so only the mean of many is a prediction. A state's shares are as the DFT code divides it among the atoms, and another division would give other shares.", "zero_of_the_shifts": "The blank only adds HfO₂ to HfO₂, which should shift nothing, yet its vacuum step lies 0.26 ± 0.05 V from that of the stack with no layer, for an unknown cause. So the zero of these shifts is unsure by about that much, and those from the blank were mostly more negative than the measured ones. This layer's mean shift is negative from the blank and positive from the stack with no layer, so the calculation doesn't show which way it moves a threshold.", "threshold_shift_of_all_cells_V": {"mean": -0.1, "standard_error": 0.067, "cells": 124, "mean_from_the_stack_with_no_layer": 0.153}, "r2SCAN": {"vacuum_step_hafnia_less_silica_eV": -2.672, "slab_gap_eV": 0.273, "highest_filled_state_shares": {"O": 0.95, "Si": 0.03, "Hf": 0.0, "Ce": 0.0, "Be": 0.02}, "lowest_empty_state_shares": {"O": 0.04, "Si": 0.0, "Hf": 0.0, "Ce": 0.95, "Be": 0.0}, "threshold_shift_V": 2.125, "largest_force_left_eV_per_angstrom": 0.142, "dopants": {"Be": {"effective_coordination_number": 3.22, "oxygen_bond_angstrom": 1.578, "share_of_its_oxygens_on_Si": 0.53, "share_of_its_oxygens_on_Hf": 0.53}, "Ce": {"effective_coordination_number": 6.45, "oxygen_bond_angstrom": 2.346, "share_of_its_oxygens_on_Si": 0.53, "share_of_its_oxygens_on_Hf": 0.73}}, "Si_O_Si_bridges": 38, "oxygens_on_one_Si": 20, "O_O_bonds": 0}, "structure_from_the_learned_potentials": {"cell_angstrom": [10.5, 10.5, 28.0], "elements": "O O Si Si O O O O O Si O O O Si Si Si O O Si O Si O O Si O Si O Si O O O O O O O Si Si O Si O Si Si Si O O O Si Si O Si O O O O Si O O Si O O O O O O Si O O O O O Si O Hf O O O O Hf Hf Hf O O O O O Hf O Hf O Hf O O O O Hf Hf O O Hf O O O Hf Hf Hf O O O O Hf O O Hf O O Hf Hf O O O O O O O O Hf O Hf O O O O Hf O O O Hf Hf O Hf O O Hf O O O O Ce Be Be Be Be Be Ce O Be O O O O O O", "tags": "010111000101001111101011001110110110000000100001010000011011101101010011221212221111212121112222121211121222112221121122122111121112122122211212111111111111111111", "positions_angstrom": [[4.548, 9.423, 6.226], [9.774, 3.454, 9.332], [1.286, 8.733, 8.835], [0.54, 2.499, 9.682], [1.811, 0.134, 12.664], [4.14, 7.3, 18.585], [8.358, 1.677, 8.396], [8.595, 7.397, 7.69], [8.01, 4.345, 7.501], [4.247, 6.557, 10.234], [7.079, 8.586, 5.736], [0.424, 1.493, 10.928], [4.397, 6.359, 8.613], [4.321, 5.8, 7.116], [4.427, 8.862, 15.288], [5.836, 10.31, 13.069], [8.87, 8.711, 9.913], [5.839, 6.536, 13.643], [8.848, 5.84, 11.585], [0.946, 1.65, 8.378], [9.332, 7.399, 9.142], [2.76, 8.645, 8.148], [5.94, 1.453, 9.644], [1.929, 10.116, 14.215], [8.089, 6.135, 5.51], [7.242, 4.876, 6.157], [9.431, 5.39, 16.865], [4.294, 1.599, 9.685], [5.717, 9.236, 14.382], [6.336, 0.711, 5.254], [4.012, 8.051, 10.68], [3.121, 5.501, 10.796], [6.229, 2.314, 7.294], [4.486, 10.254, 12.24], [2.059, 3.794, 12.532], [0.662, 1.818, 6.768], [0.393, 9.435, 6.16], [3.767, 2.085, 8.228], [6.037, 2.273, 5.696], [2.039, 2.406, 6.192], [8.977, 3.139, 7.965], [6.831, 1.205, 8.294], [0.669, 10.452, 11.443], [0.237, 0.528, 5.861], [6.647, 10.227, 7.673], [4.456, 2.57, 5.555], [3.451, 2.866, 6.811], [9.304, 4.995, 15.222], [1.895, 8.942, 5.719], [2.716, 3.973, 11.025], [9.952, 2.892, 6.682], [6.951, 3.549, 5.184], [3.434, 4.455, 7.093], [9.718, 8.455, 5.567], [8.378, 7.651, 6.102], [3.638, 0.209, 9.966], [1.691, 3.596, 9.881], [3.227, 8.516, 6.574], [9.882, 9.817, 12.089], [10.168, 5.116, 12.087], [3.058, 8.929, 14.432], [3.613, 6.975, 6.246], [3.904, 2.768, 10.915], [5.558, 5.926, 11.008], [6.135, 9.835, 6.176], [8.842, 6.074, 9.985], [0.512, 7.299, 9.012], [8.481, 3.616, 15.389], [0.296, 9.447, 7.774], [5.799, 5.492, 6.55], [5.993, 5.372, 12.45], [1.292, 9.53, 10.248], [1.622, 0.162, 21.286], [5.456, 8.916, 20.807], [9.409, 7.11, 18.868], [0.253, 0.166, 22.759], [7.032, 1.757, 17.397], [9.459, 1.911, 22.386], [1.621, 7.162, 21.285], [9.459, 8.91, 22.389], [6.688, 5.301, 17.105], [2.513, 6.327, 15.085], [4.101, 0.18, 18.927], [7.555, 5.004, 12.218], [5.502, 7.165, 22.765], [4.3, 5.521, 14.959], [8.313, 0.161, 22.814], [5.366, 5.455, 18.673], [2.734, 1.912, 21.002], [0.058, 5.365, 18.633], [4.146, 3.697, 18.993], [5.7, 1.327, 13.702], [0.254, 7.165, 22.759], [8.313, 3.662, 22.813], [4.206, 8.91, 22.39], [6.87, 7.162, 21.291], [8.645, 7.393, 12.19], [0.206, 5.418, 20.802], [2.794, 0.332, 17.365], [7.982, 1.912, 21.002], [4.072, 5.236, 17.025], [9.3, 0.257, 18.35], [7.819, 3.598, 17.292], [1.621, 3.662, 21.285], [5.401, 9.02, 18.653], [8.313, 7.161, 22.816], [5.502, 0.164, 22.763], [7.982, 5.413, 21.002], [0.318, 4.73, 14.578], [5.378, 1.924, 18.709], [7.984, 8.911, 21.003], [5.502, 3.664, 22.765], [4.206, 5.411, 22.391], [4.423, 9.69, 16.684], [1.388, 3.712, 19.155], [4.206, 1.911, 22.392], [7.463, 7.912, 13.716], [6.577, 7.175, 19.112], [0.207, 8.916, 20.802], [5.456, 5.417, 20.808], [2.954, 3.854, 15.252], [0.253, 3.663, 22.757], [3.061, 3.663, 22.813], [1.426, 1.937, 17.264], [8.45, 6.28, 14.752], [0.051, 1.789, 18.729], [9.396, 3.473, 18.537], [6.871, 0.161, 21.291], [6.624, 0.224, 19.259], [1.489, 5.254, 17.077], [1.42, 7.038, 18.993], [3.061, 0.162, 22.814], [2.71, 7.02, 17.218], [0.206, 1.917, 20.8], [2.735, 8.912, 20.999], [1.351, 0.13, 19.114], [9.458, 5.412, 22.387], [6.87, 3.662, 21.291], [5.455, 1.917, 20.807], [2.796, 3.564, 17.505], [9.962, 8.449, 16.839], [3.06, 7.162, 22.812], [0.246, 8.831, 18.599], [2.734, 5.412, 21.0], [4.644, 7.371, 15.883], [2.707, 0.838, 15.023], [7.139, 9.559, 12.457], [3.768, 2.186, 13.505], [1.683, 4.998, 15.367], [3.99, 9.568, 10.911], [9.839, 9.145, 15.448], [8.864, 8.924, 11.402], [7.68, 0.226, 18.011], [8.056, 7.356, 17.111], [1.956, 8.906, 17.308], [0.675, 4.513, 12.983], [4.064, 1.994, 17.127], [8.377, 8.887, 15.085], [4.973, 4.324, 13.267], [6.637, 3.704, 19.131], [0.538, 9.776, 14.858], [7.051, 9.242, 17.463]]}, "structure_after_r2SCAN": {"cell_angstrom": [10.5, 10.5, 28.0], "elements": "O O Si Si O O O O O Si O O O Si Si Si O O Si O Si O O Si O Si O Si O O O O O O O Si Si O Si O Si Si Si O O O Si Si O Si O O O O Si O O Si O O O O O O Si O O O O O Si O Hf O O O O Hf Hf Hf O O O O O Hf O Hf O Hf O O O O Hf Hf O O Hf O O O Hf Hf Hf O O O O Hf O O Hf O O Hf Hf O O O O O O O O Hf O Hf O O O O Hf O O O Hf Hf O Hf O O Hf O O O O Ce Be Be Be Be Be Ce O Be O O O O O O", "tags": "010111000101001111101011001110110110000000100001010000011011101101010011221212221111212121112222121211121222112221121122122111121112122122211212111111111111111111", "positions_angstrom": [[4.548, 9.423, 6.226], [9.807, 3.427, 9.338], [1.286, 8.733, 8.835], [0.63, 2.547, 9.668], [2.125, 0.046, 12.55], [4.776, 7.084, 18.365], [8.358, 1.677, 8.396], [8.595, 7.397, 7.69], [8.01, 4.345, 7.501], [4.422, 6.513, 10.225], [7.079, 8.586, 5.736], [0.677, 1.557, 10.948], [4.397, 6.359, 8.613], [4.321, 5.8, 7.116], [4.875, 8.684, 15.077], [6.258, 10.198, 12.905], [8.867, 8.68, 9.941], [6.285, 6.306, 13.472], [9.146, 5.592, 11.431], [0.946, 1.65, 8.378], [9.347, 7.392, 9.134], [2.76, 8.645, 8.148], [5.977, 1.422, 9.655], [2.363, 10.001, 14.074], [8.089, 6.135, 5.51], [7.242, 4.876, 6.157], [9.97, 5.153, 16.74], [4.338, 1.538, 9.628], [6.139, 9.048, 14.134], [6.336, 0.711, 5.254], [4.227, 7.998, 10.73], [3.334, 5.45, 10.849], [6.229, 2.314, 7.294], [4.875, 10.242, 12.108], [2.332, 3.659, 12.487], [0.662, 1.818, 6.768], [0.393, 9.435, 6.16], [3.767, 2.085, 8.228], [6.037, 2.273, 5.696], [2.039, 2.406, 6.192], [8.977, 3.139, 7.965], [6.831, 1.205, 8.294], [0.87, 10.497, 11.416], [0.237, 0.528, 5.861], [6.647, 10.227, 7.673], [4.456, 2.57, 5.555], [3.451, 2.866, 6.811], [9.76, 4.812, 15.102], [1.895, 8.942, 5.719], [2.867, 3.927, 10.964], [9.952, 2.892, 6.682], [6.951, 3.549, 5.184], [3.434, 4.455, 7.093], [9.718, 8.455, 5.567], [8.378, 7.651, 6.102], [3.706, 0.146, 9.961], [1.798, 3.648, 9.825], [3.227, 8.516, 6.574], [10.03, 9.959, 12.05], [10.441, 4.808, 11.922], [3.484, 8.793, 14.254], [3.613, 6.975, 6.246], [4.018, 2.702, 10.84], [5.795, 5.846, 10.864], [6.135, 9.835, 6.176], [8.972, 5.981, 9.882], [0.512, 7.299, 9.012], [8.97, 3.416, 15.228], [0.296, 9.447, 7.774], [5.799, 5.492, 6.55], [6.328, 5.19, 12.224], [1.367, 9.523, 10.23], [2.28, -0.07, 21.111], [6.115, 8.685, 20.631], [10.048, 6.883, 18.716], [0.912, -0.066, 22.583], [7.651, 1.521, 17.234], [10.117, 1.68, 22.211], [2.279, 6.931, 21.109], [10.117, 8.679, 22.213], [7.275, 5.072, 16.977], [2.999, 6.12, 14.92], [4.729, -0.052, 18.766], [7.835, 4.709, 11.961], [6.16, 6.934, 22.59], [4.779, 5.323, 14.76], [8.972, -0.07, 22.639], [5.958, 5.239, 18.498], [3.392, 1.68, 20.827], [0.67, 5.129, 18.473], [4.775, 3.486, 18.797], [6.151, 1.193, 13.576], [0.912, 6.933, 22.584], [8.972, 3.431, 22.638], [4.864, 8.679, 22.214], [7.528, 6.931, 21.116], [9.048, 7.058, 12.184], [0.865, 5.186, 20.626], [3.398, 0.115, 17.224], [8.64, 1.681, 20.827], [4.643, 5.031, 16.83], [9.913, 0.027, 18.182], [8.416, 3.371, 17.161], [2.28, 3.431, 21.11], [6.012, 8.796, 18.489], [8.971, 6.93, 22.64], [6.16, -0.068, 22.588], [8.641, 5.182, 20.826], [0.759, 4.615, 14.448], [5.998, 1.699, 18.534], [8.642, 8.68, 20.827], [6.16, 3.432, 22.59], [4.864, 5.18, 22.216], [4.979, 9.503, 16.47], [2.027, 3.483, 18.984], [4.865, 1.679, 22.216], [7.922, 7.701, 13.574], [7.208, 6.953, 18.948], [0.865, 8.685, 20.627], [6.114, 5.185, 20.632], [3.452, 3.64, 15.081], [0.912, 3.432, 22.582], [3.719, 3.431, 22.638], [2.03, 1.711, 17.096], [8.844, 6.083, 14.715], [0.673, 1.554, 18.563], [10.025, 3.232, 18.372], [7.529, -0.07, 21.116], [7.262, -0.001, 19.092], [2.043, 5.021, 16.903], [2.061, 6.803, 18.821], [3.72, -0.07, 22.638], [3.284, 6.794, 17.038], [0.865, 1.685, 20.625], [3.393, 8.681, 20.823], [1.983, -0.096, 18.948], [10.116, 5.18, 22.212], [7.528, 3.431, 21.116], [6.113, 1.686, 20.632], [3.394, 3.342, 17.317], [10.522, 8.243, 16.674], [3.719, 6.93, 22.637], [0.859, 8.602, 18.418], [3.392, 5.181, 20.825], [5.1, 7.188, 15.654], [3.226, 0.7, 14.821], [7.534, 9.442, 12.241], [4.181, 2.028, 13.286], [2.177, 4.793, 15.198], [4.198, 9.516, 10.854], [10.318, 8.987, 15.314], [8.876, 9.316, 11.298], [8.289, 0.01, 17.834], [8.641, 7.126, 16.978], [2.543, 8.684, 17.132], [0.964, 4.33, 12.876], [4.659, 1.768, 16.972], [8.884, 8.682, 14.908], [5.321, 4.13, 13.038], [7.267, 3.465, 18.974], [1.004, 9.706, 14.79], [7.625, 9.027, 17.284]]}, "run_times": ["melt and quench of 2 cells with the learned potential PET-MAD, 64 runs (162 atoms): 1,854 to 4,591 s each on 4 vCPUs (AMD EPYC, Intel Xeon).", "r²SCAN relaxation, 128 runs (162 atoms): 320 to 6,192 s each on 16 vCPUs (AMD EPYC, Intel Xeon).", "HSE06 single point, 4 runs (162 atoms): 455 to 1,738 s each on 16 vCPUs (AMD EPYC, Intel Xeon)."]}